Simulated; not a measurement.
{"formula": "HfNbSi2", "space_group": "Pmc2_1", "property": "optical response and colour of a metal", "method": {"name": "r²SCAN", "program": "dft", "known_error": "In our tests on 21 metals, its reflectance near 633 nm missed the measured one by 4 percentage points in the median, but by 19 to 28 in copper, TiN and AuAl₂, and in an earlier test by 38 in VN."}, "notes": ["The spectrum is that of independent particles, without local fields or spin–orbit coupling. The free electrons' damping isn't calculated, but taken as 0.1 eV. The transitions between bands are smeared by 0.1 eV, and their lifetimes, which would smooth peaks and dips, are left out.", "A reflectance is a flat surface's at normal incidence, and the colour is that of its mirror reflection in daylight. They and ε are means over polarisations. The film is free-standing and has that mean ε, and the sunlight is AM1.5G. The sphere is far smaller than the wavelength, and a value for a range is a mean over photon energy.", "The lowest plasmon is taken as the first energy at which ε₁ rises through zero with an ε₂ under 2, or under 5 if that zero is sharp. The strongest peak of energy loss can lie far higher. Over 8 eV ε₁ often grazes zero, so the plasmon can be many eV wide, and another zero could have counted. Its energy hasn't been tested against measurement."], "structure": {"cell": {"a": 3.753, "b": 5.127, "c": 6.696}, "sites": [["Hf", "2a", 0, 0.1219, 0], ["Nb", "2b", 0.5, 0.3708, 0.351], ["Si", "2a", 0, 0.3895, 0.6318], ["Si", "2b", 0.5, 0.1167, 0.7188]], "relaxed_in": "r²SCAN", "starting_structure": "a calculated one from the Alexandria database"}, "values": {"unscreened_plasma_energy_of_free_electrons_eV": 3.99, "least_unscreened_plasma_energy_over_polarisations_eV": 3.56, "polarisation_of_plasmon_and_onset": "along a", "lowest_plasmon_eV": 19.47, "interband_onset_eV": null, "reflectance_percent": {"450 nm": 47, "550 nm": 49, "633 nm": 54, "650 nm": 55}, "permittivity_at_633_nm": {"ε1": -0.19, "ε2": 19}, "interband_ε2": {"0.5 eV": 81, "0.75 eV": 40, "1 eV": 24, "1.25 eV": 25, "1.5 eV": 26, "2 eV": 18, "3 eV": 14, "5 eV": 12}, "plasmonic_quality_−ε1/ε2_at_633_nm": 0.01, "colour_CIELAB": {"L*": 76, "a*": 1, "b*": 3, "C*": 3}, "sunlight_absorbed_by_an_opaque_piece_percent": 44, "daylight_through_a_10_nm_film_percent": 25, "width_of_hyperbolic_range_eV": 0.0, "absorption_of_a_small_sphere_in_water_um2_per_um3": {"400 to 700 nm": 14, "700 to 1350 nm": 5.2}, "mean_interband_ε2_from_800_to_2500_nm": 35}, "ground_state": {"method": "r²SCAN", "program": "dft", "energy_above_hull_meV_per_atom": 80, "magnetic_order": "none"}, "notes_on_the_results": {"notes": ["The free electrons' plasma energy is 3.99 eV (4.6 along a, 3.6 along b and 3.7 along c). The plasmon is given for light polarised along a, where the crystal conducts best. That polarisation's ε₁ first rises through zero at 2.15 eV, but with an ε₂ of 14 that is too damped to count as a plasmon. The lowest zero that is sharp, or has little loss, is the plasmon at 19.47 eV.", "For light polarised along a, the ε₂ of the transitions between bands is already over 1 at 0.3 eV, the lowest energy that is looked at, so no onset is given. A clear window, in which it stays under 1 just above the plasmon, is looked for only where the plasmon lies under 5 eV.", "At 633 nm, by axis, ε is −3.7 + 16i along a, 2.4 + 19i along b and 0.82 + 23i along c. Depending on the polarisation, it reflects 55% along a, 51% along b and 55% along c, a contrast of 4 points.", "The absorption of a small sphere of it in water has no strong, clear peak between 0.5 and 5 eV, but rises to 39 μm² per μm³ by 5 eV. The sphere's plasmon needs ε₁ near −3.5 and a small ε₂.", "From 0.87 eV to 2.14 eV, ε₁ is negative for one polarisation and positive for another, and that is the widest of several such stretches. But to count as hyperbolic it has to be larger in size than ε₂ in both, and no such range is 0.05 eV wide. Within that stretch it comes nearest at 1.06 eV, where ε is −12 + 27i along a, −3.9 + 21i along b and 10 + 29i along c."]}, "run_times": {"this_property": ["r²SCAN single point with independent-particle optics (8 atoms, 450 k-points, 225-point k-mesh for the optics, 110 bands, k·p interpolation between the k-points): 90 s on 4 vCPUs (Intel Xeon)."]}}